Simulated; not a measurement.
{"formula": "YTaNi2Sn2", "space_group": "Pmn2_1", "property": "band gap", "method": {"name": "HSE06, without phonons or spin–orbit coupling, but for the values that name the coupling", "program": "dft", "known_error": "In our tests on eight compounds of Cr, Fe, Co or Ni without moments, HSE06's gap was always wider than the measured one, by 0.5 to 2.3 eV, about as much as it lay above plain r²SCAN's."}, "notes": ["HSE06's band edges were sought on its k-mesh, at points where the ground state's bands lie at or near their edges, and where its own levels pointed to a narrower gap. So a place that symmetry doesn't fix is usually taken from those bands, and is only rough.", "The change that spin–orbit coupling makes to the gap is from HSE06 made self-consistent with it.", "Coordinates of k are in the reciprocal axes of the conventional cell."], "values": {"band_gap_eV": 0.44, "gap_type": "indirect", "valence_top_at": "Γ", "conduction_bottom_at": "near k = (0.48, 0, 0)", "least_direct_gap_eV": 0.55, "least_direct_gap_at": "Γ", "band_gap_with_spin_orbit_eV": 0.39, "least_direct_gap_with_spin_orbit_eV": 0.53}, "structure": {"cell": {"a": 4.315, "b": 8.74, "c": 6.166}, "sites": [["Y", "2a", 0, 0.1206, 0], ["Ta", "2a", 0, 0.6229, 0.0101], ["Ni", "2a", 0, 0.3905, 0.2682], ["Ni", "2a", 0, 0.8496, 0.2353], ["Sn", "2a", 0, 0.1373, 0.4966], ["Sn", "2a", 0, 0.6198, 0.5169]], "relaxed_in": "r²SCAN", "starting_structure": "a calculated one from the Open Quantum Materials Database"}, "ground_state": {"method": "r²SCAN", "program": "dft", "energy_above_hull_meV_per_atom": 0, "band_gap_eV": 0.47, "band_gap_with_spin_orbit_eV": 0.43, "magnetic_order": "none"}, "run_times": {"this_property": ["HSE06 single point with band energies, 2 runs (12 atoms): 16 s (16 k-points, bands at 1 k-point) and 53 s (105 k-points, bands at 7 k-points) on 16 vCPUs (AMD EPYC).", "HSE06+SOC single point with band energies (12 atoms, 16 k-points, bands at 1 k-point): 1.9 min on 16 vCPUs (AMD EPYC).", "Together these used 50 vCPU-minutes."]}}